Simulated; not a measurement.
{"formula": "PdAu3Zn", "space_group": "P-1", "property": "Mössbauer parameters", "of": {"nucleus": "197Au"}, "method": {"name": "r²SCAN", "program": "dft", "known_error": "Those of linear gold(I) were 11 to 38% too small, and those of square-planar gold(III) up to 1.9 mm/s off, most of all where the measured one is near zero."}, "notes": ["Spin–orbit coupling is left out, which can move the gradients at and beside Au. In our tests it moved some heavy elements' by next to nothing, and Bi's in Bi₂Se₃ by over half."], "caution": "Some of these results are doubtful; see the notes after them.", "values": {"sites": {"Au1": {"isomer_shift_mm_per_s": null, "quadrupole_splitting_mm_per_s": 0.72, "Vzz_1e21_V_per_m2": 6.31, "asymmetry": 0.68, "Vzz_axis": "at 31° to its shortest bond (to Zn)"}, "Au2": {"isomer_shift_mm_per_s": null, "quadrupole_splitting_mm_per_s": -0.34, "Vzz_1e21_V_per_m2": -3.08, "asymmetry": 0.4, "Vzz_axis": "at 81° to its shortest bond (to Zn)"}, "Au3": {"isomer_shift_mm_per_s": null, "quadrupole_splitting_mm_per_s": -0.75, "Vzz_1e21_V_per_m2": -6.99, "asymmetry": 0.27, "Vzz_axis": "at 88° to its shortest bond (to Zn)"}}}, "structure": {"cell": {"a": 4.923, "b": 4.933, "c": 7.446, "alpha": 81.87, "beta": 72.69, "gamma": 70.49}, "sites": [["Pd", "2i", 0.1257, 0.28, 0.1873], ["Au", "2i", 0.0464, 0.7591, 0.3958], ["Au", "2i", 0.272, 0.7715, 0.0009], ["Au", "2i", 0.4575, 0.7436, 0.605], ["Zn", "2i", 0.3448, 0.2528, 0.8015]], "relaxed_in": "r²SCAN", "starting_structure": "a calculated one from the Alexandria database"}, "ground_state": {"method": "r²SCAN", "program": "dft", "energy_above_hull_meV_per_atom": 54, "magnetic_order": "none"}, "notes_on_the_results": {"notes": ["The parameters are for atoms at rest. Velocities are for the γ ray of 77.3 keV. The splitting has the sign of eQVzz, for the ground level's tabulated quadrupole moment Q of +547 mb (Stone, IAEA, INDC(NDS)-0833, 2021). A site's number counts its element's sites in the structure's order.", "At Au1 the isomer shift comes out as +0.06 mm/s.", "At Au2 the isomer shift comes out as +0.74 mm/s.", "At Au2, a coarser mesh of k-points changes the quadrupole splitting by 0.02 mm/s.", "At Au3 the isomer shift comes out as +0.53 mm/s.", "By Löwdin's projections in the DFT code, Au1's d orbitals hold 9.77 electrons, and dxy + dx²−y² − (dxz + dyz)/2 − dz² is 0.00, with z along the axis of Vzz; Au2's d orbitals hold 9.77 electrons, and dxy + dx²−y² − (dxz + dyz)/2 − dz² is 0.00, with z along the axis of Vzz; Au3's d orbitals hold 9.77 electrons, and dxy + dx²−y² − (dxz + dyz)/2 − dz² is 0.00, with z along the axis of Vzz. These counts move charge from anions to cations, so they compare only between sites with like neighbours, and to about 0.03 electron. A positive imbalance makes Vzz more positive, but uneven p orbitals, which aren't counted, often outweigh it.", "The isomer shift is against a source in Pt, from the density at the nucleus by a straight line that is fitted to the measured shifts of 12 sites. It misses those by nearly a fifth of their range, so the shift isn't given as a value."]}, "run_times": {"this_property": ["r²SCAN single point with electric field gradients (10 atoms, 2,700 k-points): 3.4 min on 16 vCPUs (Intel Xeon).", "r²SCAN single point with electric field gradients on a coarser k-mesh as a check (10 atoms, 1,352 k-points): 2.1 min on 16 vCPUs (Intel Xeon).", "r²SCAN single point (10 atoms, 594 k-points): 40 s on 16 vCPUs (AMD EPYC).", "Together these used 98 vCPU-minutes."]}}